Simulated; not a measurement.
{"formula": "ZnS", "space_group": "P3m1", "property": "effective masses", "method": {"name": "r²SCAN without spin–orbit coupling or phonons, as the bare bands' conductivity masses, averaged over each edge's carriers at 300 K", "program": "The DFT code and BoltzTraP2 26.3.1", "known_error": "In our tests against HSE06 with spin–orbit coupling, r²SCAN's mean masses were 8% off for the electrons of 12 semiconductors and 13% off for the holes of nine, which were mostly too light."}, "notes": ["A carrier's mass is the harmonic mean over directions.", "The distance to the next band is the least at one k-point, among the states within 0.1 eV of the edge.", "Spin–orbit coupling splits a degenerate valence top, and can make the holes' density-of-states mass lighter.", "The remaining notes are on the crystal's structure and ground state.", "The gap in r²SCAN is typically 20 to 30% too narrow, by our tests."], "values": {"electron_mass_mₑ": 0.21, "electron_masses_by_direction_mₑ": {"in the ab plane": 0.21, "along c": 0.23}, "electron_density_of_states_mass_mₑ": 0.2, "effective_density_of_conduction_states_at_300_K_per_cm3": 2.3e+18, "conduction_bottom_at": "Γ", "distance_to_the_next_conduction_band_eV": 0.01, "hole_mass_mₑ": 1.3, "hole_masses_by_direction_mₑ": {"in the ab plane": 1.1, "along c": 2.5}, "hole_density_of_states_mass_mₑ": 1.9, "effective_density_of_valence_states_at_300_K_per_cm3": 6.6e+19, "valence_top_at": "Γ", "distance_to_the_next_valence_band_eV": 0.0}, "measured": ["Measured on ZnS (phase not stated): electron mass 0.28 m_e (300 K).", "Measured on ZnS (wurtzite, P63mc): electron mass 0.28 m_e (in the basal plane).", "Measured on ZnS (wurtzite, P63mc): electron mass 0.28 m_e (along c).", "Measured on ZnS (hexagonal (C6v)): electron mass 0.28 m_e (single crystal).", "Measured on ZnS (F-43m): electron mass 0.2 m_e (infrared cyclotron resonance in pulsed fields).", "Measured on ZnS (wurtzite, P63mc): electron mass 0.27 m_e (in the basal plane).", "Measured on ZnS (phase not stated): hole mass 0.58 m_e.", "Measured on ZnS (wurtzite, P63mc): hole mass 0.48 m_e (in the basal plane, A valence band).", "Measured on ZnS (phase not stated): hole mass 1.4 m_e (along c).", "Measured on ZnS (phase not stated): hole mass 0.58 m_e (300 K, zincblende and wurtzite not distinguished).", "Measured on ZnS (α, P63mc): hole mass 0.5 m_e (in the basal plane).", "Measured on ZnS (wurtzite, P63mc): hole mass 1.4 m_e (along c, top valence band (Γ9), approximate).", "Measured on ZnS (phase not stated): hole mass 0.57 m_e (weighted average).", "Measured on ZnS (phase not stated): hole mass 0.49 m_e (in the basal plane).", "Measured on ZnS (P63mc): hole mass 1.4 m_e (along c, top)."], "structure": {"cell": {"a": 3.81, "c": 56.044}, "sites": [["Zn", "1a", 0, 0, 0], ["Zn", "1a", 0, 0, 0.1112], ["Zn", "1a", 0, 0, 0.2778], ["Zn", "1a", 0, 0, 0.4443], ["Zn", "1a", 0, 0, 0.5556], ["Zn", "1a", 0, 0, 0.7778], ["Zn", "1b", "1/3", "2/3", 0.0556], ["Zn", "1b", "1/3", "2/3", 0.2222], ["Zn", "1b", "1/3", "2/3", 0.3888], ["Zn", "1b", "1/3", "2/3", 0.6111], ["Zn", "1b", "1/3", "2/3", 0.7223], ["Zn", "1b", "1/3", "2/3", 0.8889], ["Zn", "1c", "2/3", "1/3", 0.1667], ["Zn", "1c", "2/3", "1/3", 0.3333], ["Zn", "1c", "2/3", "1/3", 0.4999], ["Zn", "1c", "2/3", "1/3", 0.6667], ["Zn", "1c", "2/3", "1/3", 0.8333], ["Zn", "1c", "2/3", "1/3", 0.9445], ["S", "1a", 0, 0, 0.0416], ["S", "1a", 0, 0, 0.1528], ["S", "1a", 0, 0, 0.3194], ["S", "1a", 0, 0, 0.486], ["S", "1a", 0, 0, 0.5972], ["S", "1a", 0, 0, 0.8194], ["S", "1b", "1/3", "2/3", 0.0973], ["S", "1b", "1/3", "2/3", 0.2639], ["S", "1b", "1/3", "2/3", 0.4305], ["S", "1b", "1/3", "2/3", 0.6527], ["S", "1b", "1/3", "2/3", 0.7639], ["S", "1b", "1/3", "2/3", 0.9306], ["S", "1c", "2/3", "1/3", 0.2084], ["S", "1c", "2/3", "1/3", 0.3749], ["S", "1c", "2/3", "1/3", 0.5416], ["S", "1c", "2/3", "1/3", 0.7084], ["S", "1c", "2/3", "1/3", 0.8749], ["S", "1c", "2/3", "1/3", 0.9861]], "relaxed_in": "r²SCAN", "starting_structure": "a calculated one from the Materials Project"}, "ground_state": {"method": "r²SCAN", "program": "dft", "energy_above_hull_meV_per_atom": 0, "magnetic_order": "none"}, "notes_on_the_results": {"notes": ["Two bands meet at the valence top, to within 5 meV."]}, "run_times": {"this_property": ["r²SCAN single point with band energies, 8 runs (36 atoms, 36 k-points): from 20 s (bands at 16 k-points) to 2.5 min (bands at 160 k-points) on 16 vCPUs (AMD EPYC), summing to 11 min.", "BoltzTraP2, band interpolation and Boltzmann transport (36 atoms, 26 bands, 118 irreducible k-points): 23 s on 4 vCPUs (AMD EPYC).", "Together these used 2.9 vCPU-hours."]}}